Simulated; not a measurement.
{"formula": "AlAs", "space_group": "F-43m", "property": "pair of antisites", "of": {"defect": "Al and As on each other's sites", "charge": 0}, "method": {"name": "r²SCAN supercell, relaxed in a fixed cell", "program": "dft", "known_error": "It wasn't checked against measurement; in seven tests a larger cell changed it by up to 0.34 eV, and may change it by more where the two atoms aren't neighbours or leave their sites."}, "notes": ["Two nearby atoms of unlike elements, from among Al and As, were exchanged in a supercell of 64 atoms that repeats every 11.4 Å, and all atoms were relaxed in the fixed cell.", "Only the neutral defect was calculated, though in a crystal with a gap a charged one may cost less.", "The remaining notes are on the crystal's structure and ground state.", "The gap in r²SCAN is typically 20 to 30% too narrow, by our tests."], "values": {"energy_to_exchange_two_nearby_atoms_eV": 4.67}, "structure": {"cell": {"a": 5.678}, "sites": [["Al", "4a", 0, 0, 0], ["As", "4c", 0.25, 0.25, 0.25]], "relaxed_in": "r²SCAN", "starting_structure": "a measured one from the Crystallography Open Database"}, "ground_state": {"method": "r²SCAN", "program": "dft", "energy_above_hull_meV_per_atom": 0, "magnetic_order": "none"}, "notes_on_the_results": {"notes": ["The pair is Al–As (2.46 Å), whose exchange takes 4.67 eV.", "The mean distance to the atoms that were nearest to each site goes from 2.46 to 2.48 Å with As on Al's site and from 2.46 to 2.47 Å with Al on As's site.", "The crystal's gap in r²SCAN is 1.81 eV, and the swap leaves 4.0 electrons in it, about 0.6 eV above the valence band. Its empty levels lie down to about 0.3 eV under the conduction band.", "A learned potential (PET-OMat) gave DFT its first guess, and found no other low minimum by pushing the atoms around this pair, leaving aside any in which it goes back."]}, "run_times": {"this_property": ["The learned potential PET-OMat, relaxations of a supercell with an antisite pair (64 atoms, 1 defect position): 30 s on 16 vCPUs (AMD EPYC).", "r²SCAN relaxation in a fixed cell, 2 runs (64 atoms, 4 k-points, 4 steps): 30 to 33 s each on 16 vCPUs (AMD EPYC).", "r²SCAN single point, 3 runs (64 atoms): from 30 s (4 k-points, spin-polarised) to 73 s (3×3×3 k-mesh) on 16 vCPUs, summing to 2.4 min.", "r²SCAN single point, 2 runs (2 atoms): 1 s (864 k-points) and 1 s (128 k-points) on 4 vCPUs (AMD EPYC).", "Together these used 64 vCPU-minutes.", "Its runs, timed or not, include those on the perfect crystal."]}}